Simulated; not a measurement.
{"material": "β-In₀.₅Ga₁.₅O₃/β-Al₀.₅In₀.₂₅Ga₁.₂₅O₃ on β-In₀.₅Ga₁.₅O₃(010)", "family": "junctions of β-Ga₂O₃'s alloys", "design": {"substrate": "beta-In0.5Ga1.5O3", "face": "010", "first": "beta-In0.5Ga1.5O3", "second": "beta-Al0.5In0.25Ga1.25O3"}, "junction": "β-In₀.₅Ga₁.₅O₃/β-Al₀.₅In₀.₂₅Ga₁.₂₅O₃ on β-In₀.₅Ga₁.₅O₃(010)", "structure": "β-gallia", "substrate": "β-In₀.₅Ga₁.₅O₃", "face": "(010)", "method": {"program": "dft", "version": "0.2.0 for most permittivities and relaxations of superlattices", "settings": "PAW at 520 eV. Each layer is relaxed in r²SCAN as a strained bulk crystal. Its band edges are those of a dielectric-dependent hybrid, which is PBE0 with its share of exact exchange set once to the inverse of the layer's electronic permittivity in r²SCAN. r²SCAN adds the shifts from a finer k-mesh and from spin–orbit coupling. The potentials at the atoms of an r²SCAN superlattice line up the two layers, whose middles are held while the interfaces relax, and the barriers are the mean of its two interfaces'."}, "check_against_measurements": {"summary": "The barrier for electrons was compared with 10 measured junctions of β-(Al,Ga)₂O₃ on β-Ga₂O₃ (Bhuiyan et al., 2020, 2021 and 2023; Wakabayashi et al., 2018), each a valence offset from photoemission plus measured gaps, with up to 52% Al, which was rounded to eighths. Its mean error was 0.07 eV in a value and 0.12 eV in a change between two junctions, but nine of the ten come from one laboratory and are uncertain by 0.15 to 0.2 eV, and four are on (100), which isn't offered here since its calculated value depends by up to 0.2 eV on where the alloy's cell is cut. The barrier for holes, on which the type of alignment rests, failed its check, and the face's effect, alloys with In or more Al, other substrates and the gaps are unchecked.", "properties": {"barrier for electrons": {"bar": "met", "least_change_taken_as_resolved": "0.2 eV"}}, "failed": {"barrier for holes": "an error in a change of 0.133 eV, against a bar of 0.06 and 0.125 for predicting no change"}}, "warnings": "An alloy is one small ordered cell, the interfaces are undoped, and the atoms don't vibrate. Whether a layer could be grown, or would relax its strain, separate or take another structure, is untested.", "definitions": "The barrier for electrons is the second layer's conduction edge less the first's, and that for holes is the first's valence edge less the second's. Of the four methods, the last is the result, and the only one that the check against measurements speaks of. The substrate only sets the lattice in the plane. Strain is positive under tension, against a lattice that in an alloy is interpolated linearly between calculated ones.", "barriers_from_the_first_layer_into_the_second_eV": {"r²SCAN": {"electrons": 0.543, "holes": -0.166}, "HSE06": {"electrons": 0.519, "holes": -0.159}, "dielectric-dependent hybrid": {"electrons": 0.578, "holes": -0.057}, "that hybrid with spin–orbit coupling": {"electrons": 0.578, "holes": -0.058}}, "calculated_alignment": "between straddling and staggered, as one barrier is under 0.1 eV", "layers": [{"material": "β-In₀.₅Ga₁.₅O₃", "is_an_ordered_model_of_an_alloy": true, "strains_along_the_cell_vectors_in_the_plane_percent": [0.0, 0.0], "principal_strains_in_the_plane_percent": [0.0, 0.0], "strain_along_the_growth_percent": 0.15, "mean_bonds_A": {"In–O": 2.15, "Ga–O": 2.029, "Ga–O in tetrahedra": 1.851}, "electronic_permittivity_r2scan": 3.85, "share_of_exact_exchange": 0.26, "orbitals_of_the_edges_r2scan": {"valence": {"O 2p": 0.986, "Ga 3d": 0.011}, "conduction": {"O 2s": 0.296, "O 2p": 0.023, "In 5s": 0.194, "Ga 4s": 0.474, "Ga 4p": 0.01}}, "gap_eV": {"r²SCAN": 2.48, "HSE06": 3.59, "dielectric-dependent hybrid": 4.399, "that hybrid with spin–orbit coupling": 4.401}, "structure_before_relaxing_A": {"symbols": ["O", "O", "O", "O", "O", "O", "O", "O", "O", "O", "O", "O", "In", "In", "Ga", "Ga", "Ga", "Ga", "Ga", "Ga"], "cell": [[5.914, 0.0, 0.0], [-2.803659, 12.302578, 0.0], [0.0, 0.0, 3.133]], "positions": [[0.187936, 2.029925, 0.0], [2.844549, 2.128346, 0.0], [0.129283, 6.102079, 0.0], [2.981058, 6.200499, 0.0], [0.265792, 10.174232, 0.0], [2.922405, 10.272652, 0.0], [4.382887, 0.04921, 1.5665], [1.667622, 4.022943, 1.5665], [4.324234, 4.121364, 1.5665], [-1.213893, 8.181214, 1.5665], [1.44272, 8.279635, 1.5665], [-1.272546, 12.253367, 1.5665], [3.10376, 4.182876, 0.0], [0.006581, 8.119701, 0.0], [1.408411, 1.968412, 1.5665], [1.70193, 10.334165, 1.5665], [4.449301, 1.107232, 0.0], [-1.33896, 11.195346, 0.0], [0.06287, 5.044057, 1.5665], [3.047471, 7.258521, 1.5665]]}, "structure_after_relaxing_A": {"symbols": ["O", "O", "O", "O", "O", "O", "O", "O", "O", "O", "O", "O", "In", "In", "Ga", "Ga", "Ga", "Ga", "Ga", "Ga"], "cell": [[5.914, 0.0, 0.0], [-2.803659, 12.302578, 0.0], [0.0, 0.0, 3.137597]], "positions": [[0.170061, 1.888547, -0.0], [2.790855, 1.981729, 0.0], [0.14617, 5.973282, 0.0], [2.964171, 6.329296, 0.0], [0.319486, 10.320848, 0.0], [2.94028, 10.414031, -0.0], [4.399977, 0.079452, 1.568798], [1.546366, 3.880806, 1.568798], [4.408834, 4.072004, 1.568798], [-1.298493, 8.230574, 1.568798], [1.563975, 8.421772, 1.568798], [-1.289636, 12.223125, 1.568798], [3.036907, 4.163199, -0.0], [0.073434, 8.139379, 0.0], [1.35342, 1.839714, 1.568798], [1.756921, 10.462864, 1.568798], [4.425716, 1.058387, 0.0], [-1.315375, 11.244191, -0.0], [0.053391, 4.984941, 1.568798], [3.05695, 7.317637, 1.568798]]}}, {"material": "β-Al₀.₅In₀.₂₅Ga₁.₂₅O₃", "is_an_ordered_model_of_an_alloy": true, "strains_along_the_cell_vectors_in_the_plane_percent": [1.72, 2.39], "principal_strains_in_the_plane_percent": [1.56, 2.77], "strain_along_the_growth_percent": -1.46, "mean_bonds_A": {"In–O": 2.155, "Ga–O": 2.016, "Al–O": 1.973, "Ga–O in tetrahedra": 1.86}, "electronic_permittivity_r2scan": 3.63, "share_of_exact_exchange": 0.275, "orbitals_of_the_edges_r2scan": {"valence": {"O 2p": 0.978, "Ga 4p": 0.008}, "conduction": {"O 2s": 0.285, "O 2p": 0.063, "In 5s": 0.141, "Ga 4s": 0.413, "Ga 4p": 0.014, "Al 3s": 0.079}}, "gap_eV": {"r²SCAN": 2.857, "HSE06": 3.95, "dielectric-dependent hybrid": 4.92, "that hybrid with spin–orbit coupling": 4.921}, "structure_before_relaxing_A": {"symbols": ["O", "O", "O", "O", "O", "O", "O", "O", "O", "O", "O", "O", "In", "Ga", "Al", "Al", "Ga", "Ga", "Ga", "Ga"], "cell": [[5.914, 0.0, 0.0], [-2.803659, 12.302578, 0.0], [0.0, 0.0, 3.014993]], "positions": [[0.187936, 2.029925, 0.0], [2.844549, 2.128346, 0.0], [0.129283, 6.102079, 0.0], [2.981058, 6.200499, 0.0], [0.265792, 10.174232, 0.0], [2.922405, 10.272652, 0.0], [4.382887, 0.04921, 1.507497], [1.667622, 4.022943, 1.507497], [4.324234, 4.121364, 1.507497], [-1.213893, 8.181214, 1.507497], [1.44272, 8.279635, 1.507497], [-1.272546, 12.253367, 1.507497], [3.10376, 4.182876, 0.0], [0.006581, 8.119701, 0.0], [1.408411, 1.968412, 1.507497], [1.70193, 10.334165, 1.507497], [4.449301, 1.107232, 0.0], [-1.33896, 11.195346, 0.0], [0.06287, 5.044057, 1.507497], [3.047471, 7.258521, 1.507497]]}, "structure_after_relaxing_A": {"symbols": ["O", "O", "O", "O", "O", "O", "O", "O", "O", "O", "O", "O", "In", "Ga", "Al", "Al", "Ga", "Ga", "Ga", "Ga"], "cell": [[5.914, 0.0, 0.0], [-2.803659, 12.302578, 0.0], [0.0, 0.0, 3.009323]], "positions": [[0.189571, 1.819218, 0.0], [2.755844, 1.964896, 0.0], [0.212694, 6.178576, 0.0], [3.027939, 6.372087, 0.0], [0.289653, 10.214966, 0.0], [2.864563, 10.345102, 0.0], [4.356867, -0.0462, 1.504662], [1.50462, 3.871268, 1.504662], [4.472677, 4.128586, 1.504662], [-1.145162, 8.22685, 1.504662], [1.497531, 8.426891, 1.504662], [-1.307473, 12.229126, 1.504662], [3.0396, 4.190234, 0.0], [0.086272, 8.183344, 0.0], [1.351511, 1.808264, 1.504662], [1.675154, 10.389115, 1.504662], [4.414597, 1.018601, 0.0], [-1.369185, 11.166415, 0.0], [0.087237, 5.110992, 1.504662], [3.098901, 7.427447, 1.504662]]}}], "superlattice": {"thicknesses_A": {"β-Al₀.₅In₀.₂₅Ga₁.₂₅O₃": 10.5, "β-In₀.₅Ga₁.₅O₃": 11.0}, "atoms_held": [2, 5, 9, 12, 16, 19, 22, 25, 29, 32, 36, 39, 44, 47, 50, 53, 58, 61, 64, 67, 71, 74, 78, 81, 85, 88, 93, 96, 100, 103, 107, 110, 113, 116, 121, 124, 127, 130, 135, 138], "structure_before_relaxing_A": {"symbols": ["O", "O", "O", "O", "O", "O", "O", "O", "O", "O", "O", "O", "O", "O", "O", "O", "O", "O", "O", "O", "O", "O", "O", "O", "O", "O", "O", "O", "O", "O", "O", "O", "O", "O", "O", "O", "O", "O", "O", "O", "O", "O", "In", "In", "In", "In", "Ga", "Ga", "Ga", "Al", "Al", "Al", "Al", "Al", "Al", "Al", "Ga", "Ga", "Ga", "Ga", "Ga", "Ga", "Ga", "Ga", "Ga", "Ga", "Ga", "Ga", "Ga", "Ga", "O", "O", "O", "O", "O", "O", "O", "O", "O", "O", "O", "O", "O", "O", "O", "O", "O", "O", "O", "O", "O", "O", "O", "O", "O", "O", "O", "O", "O", "O", "O", "O", "O", "O", "O", "O", "O", "O", "O", "O", "O", "O", "In", "In", "In", "In", "In", "In", "In", "Ga", "Ga", "Ga", "Ga", "Ga", "Ga", "Ga", "Ga", "Ga", "Ga", "Ga", "Ga", "Ga", "Ga", "Ga", "Ga", "Ga", "Ga", "Ga", "Ga", "Ga"], "cell": [[5.914, 0.0, 0.0], [-2.803659, 12.302578, 0.0], [0.0, 0.0, 21.51422]], "positions": [[0.189571, 1.819218, -0.0], [0.189571, 1.819218, 3.009323], [0.189571, 1.819218, 6.018646], [0.189571, 1.819218, 9.027969], [2.755844, 1.964896, 3.009323], [2.755844, 1.964896, 6.018646], [2.755844, 1.964896, 9.027969], [0.212694, 6.178576, -0.0], [0.212694, 6.178576, 3.009323], [0.212694, 6.178576, 6.018646], [0.212694, 6.178576, 9.027969], [3.027939, 6.372087, 3.009323], [3.027939, 6.372087, 6.018646], [3.027939, 6.372087, 9.027969], [0.289653, 10.214966, -0.0], [0.289653, 10.214966, 3.009323], [0.289653, 10.214966, 6.018646], [0.289653, 10.214966, 9.027969], [2.864563, 10.345102, 3.009323], [2.864563, 10.345102, 6.018646], [2.864563, 10.345102, 9.027969], [1.553208, 12.256378, 1.504662], [1.553208, 12.256378, 4.513985], [1.553208, 12.256378, 7.523308], [1.50462, 3.871268, 1.504662], [1.50462, 3.871268, 4.513985], [1.50462, 3.871268, 7.523308], [1.50462, 3.871268, 10.532631], [4.472677, 4.128586, 1.504662], [4.472677, 4.128586, 4.513985], [4.472677, 4.128586, 7.523308], [-1.145162, 8.22685, 1.504662], [-1.145162, 8.22685, 4.513985], [-1.145162, 8.22685, 7.523308], [-1.145162, 8.22685, 10.532631], [1.497531, 8.426891, 1.504662], [1.497531, 8.426891, 4.513985], [1.497531, 8.426891, 7.523308], [-1.307473, 12.229126, 1.504662], [-1.307473, 12.229126, 4.513985], [-1.307473, 12.229126, 7.523308], [-1.307473, 12.229126, 10.532631], [3.0396, 4.190234, -0.0], [3.0396, 4.190234, 3.009323], [3.0396, 4.190234, 6.018646], [3.0396, 4.190234, 9.027969], [0.086272, 8.183344, 3.009323], [0.086272, 8.183344, 6.018646], [0.086272, 8.183344, 9.027969], [1.351511, 1.808264, 1.504662], [1.351511, 1.808264, 4.513985], [1.351511, 1.808264, 7.523308], [1.675154, 10.389115, 1.504662], [1.675154, 10.389115, 4.513985], [1.675154, 10.389115, 7.523308], [1.675154, 10.389115, 10.532631], [4.414597, 1.018601, -0.0], [4.414597, 1.018601, 3.009323], [4.414597, 1.018601, 6.018646], [4.414597, 1.018601, 9.027969], [-1.369185, 11.166415, 3.009323], [-1.369185, 11.166415, 6.018646], [-1.369185, 11.166415, 9.027969], [0.087237, 5.110992, 1.504662], [0.087237, 5.110992, 4.513985], [0.087237, 5.110992, 7.523308], [3.098901, 7.427447, 1.504662], [3.098901, 7.427447, 4.513985], [3.098901, 7.427447, 7.523308], [3.098901, 7.427447, 10.532631], [0.170061, 1.888547, 12.101429], [0.170061, 1.888547, 15.239026], [0.170061, 1.888547, 18.376623], [2.790855, 1.981729, 12.101429], [2.790855, 1.981729, 15.239026], [2.790855, 1.981729, 18.376623], [2.790855, 1.981729, 0.0], [0.14617, 5.973282, 12.101429], [0.14617, 5.973282, 15.239026], [0.14617, 5.973282, 18.376623], [2.964171, 6.329296, 12.101429], [2.964171, 6.329296, 15.239026], [2.964171, 6.329296, 18.376623], [2.964171, 6.329296, 0.0], [0.319486, 10.320848, 12.101429], [0.319486, 10.320848, 15.239026], [0.319486, 10.320848, 18.376623], [2.94028, 10.414031, 12.101429], [2.94028, 10.414031, 15.239026], [2.94028, 10.414031, 18.376623], [2.94028, 10.414031, 0.0], [4.399977, 0.079452, 10.53263], [4.399977, 0.079452, 13.670227], [4.399977, 0.079452, 16.807824], [4.399977, 0.079452, 19.945421], [1.546366, 3.880806, 13.670227], [1.546366, 3.880806, 16.807824], [1.546366, 3.880806, 19.945421], [4.408834, 4.072004, 10.53263], [4.408834, 4.072004, 13.670227], [4.408834, 4.072004, 16.807824], [4.408834, 4.072004, 19.945421], [-1.298493, 8.230574, 13.670227], [-1.298493, 8.230574, 16.807824], [-1.298493, 8.230574, 19.945421], [1.563975, 8.421772, 10.53263], [1.563975, 8.421772, 13.670227], [1.563975, 8.421772, 16.807824], [1.563975, 8.421772, 19.945421], [-1.289636, 12.223125, 13.670227], [-1.289636, 12.223125, 16.807824], [-1.289636, 12.223125, 19.945421], [3.036907, 4.163199, 12.101429], [3.036907, 4.163199, 15.239026], [3.036907, 4.163199, 18.376623], [0.073434, 8.139379, 12.101429], [0.073434, 8.139379, 15.239026], [0.073434, 8.139379, 18.376623], [0.073434, 8.139379, 0.0], [1.35342, 1.839714, 10.53263], [1.35342, 1.839714, 13.670227], [1.35342, 1.839714, 16.807824], [1.35342, 1.839714, 19.945421], [1.756921, 10.462864, 13.670227], [1.756921, 10.462864, 16.807824], [1.756921, 10.462864, 19.945421], [4.425716, 1.058387, 12.101429], [4.425716, 1.058387, 15.239026], [4.425716, 1.058387, 18.376623], [-1.315375, 11.244191, 12.101429], [-1.315375, 11.244191, 15.239026], [-1.315375, 11.244191, 18.376623], [-1.315375, 11.244191, 0.0], [0.053391, 4.984941, 10.53263], [0.053391, 4.984941, 13.670227], [0.053391, 4.984941, 16.807824], [0.053391, 4.984941, 19.945421], [3.05695, 7.317637, 13.670227], [3.05695, 7.317637, 16.807824], [3.05695, 7.317637, 19.945421]]}, "structure_after_relaxing_A": {"symbols": ["O", "O", "O", "O", "O", "O", "O", "O", "O", "O", "O", "O", "O", "O", "O", "O", "O", "O", "O", "O", "O", "O", "O", "O", "O", "O", "O", "O", "O", "O", "O", "O", "O", "O", "O", "O", "O", "O", "O", "O", "O", "O", "In", "In", "In", "In", "Ga", "Ga", "Ga", "Al", "Al", "Al", "Al", "Al", "Al", "Al", "Ga", "Ga", "Ga", "Ga", "Ga", "Ga", "Ga", "Ga", "Ga", "Ga", "Ga", "Ga", "Ga", "Ga", "O", "O", "O", "O", "O", "O", "O", "O", "O", "O", "O", "O", "O", "O", "O", "O", "O", "O", "O", "O", "O", "O", "O", "O", "O", "O", "O", "O", "O", "O", "O", "O", "O", "O", "O", "O", "O", "O", "O", "O", "O", "O", "In", "In", "In", "In", "In", "In", "In", "Ga", "Ga", "Ga", "Ga", "Ga", "Ga", "Ga", "Ga", "Ga", "Ga", "Ga", "Ga", "Ga", "Ga", "Ga", "Ga", "Ga", "Ga", "Ga", "Ga", "Ga"], "cell": [[5.914, 0.0, 0.0], [-2.803659, 12.302578, 0.0], [0.0, 0.0, 21.51422]], "positions": [[0.182833, 1.851338, 0.022325], [0.193706, 1.833096, 3.015154], [0.189571, 1.819218, 6.018646], [0.166315, 1.84386, 8.983293], [2.759282, 1.960784, 3.024824], [2.755844, 1.964896, 6.018646], [2.775873, 1.973567, 8.978086], [0.176405, 5.993416, -0.074978], [0.195756, 6.149734, 2.977664], [0.212694, 6.178576, 6.018646], [0.191849, 6.16395, 9.072326], [2.997083, 6.334777, 3.03212], [3.027939, 6.372087, 6.018646], [2.998269, 6.342841, 9.029614], [0.325685, 10.315837, 0.023673], [0.295172, 10.22861, 3.016719], [0.289653, 10.214966, 6.018646], [0.290382, 10.22699, 9.027598], [2.866965, 10.37906, 3.021121], [2.864563, 10.345102, 6.018646], [2.855801, 10.386429, 9.029642], [1.573139, 12.285572, 1.497914], [1.553208, 12.256378, 4.513985], [1.548116, 12.256658, 7.521953], [1.515554, 3.841962, 1.495292], [1.50462, 3.871268, 4.513985], [1.50952, 3.88159, 7.527983], [1.532328, 3.90397, 10.569324], [4.441027, 4.092431, 1.481469], [4.472677, 4.128586, 4.513985], [4.473374, 4.148256, 7.527605], [-1.224031, 8.23771, 1.64025], [-1.145162, 8.22685, 4.513985], [-1.149187, 8.21673, 7.507868], [-1.220916, 8.240061, 10.418969], [1.536968, 8.446292, 1.589889], [1.497531, 8.426891, 4.513985], [1.498216, 8.423636, 7.523972], [-1.297447, 12.253762, 1.505363], [-1.307473, 12.229126, 4.513985], [-1.307457, 12.22905, 7.526565], [-1.300748, 12.207829, 10.5604], [3.026974, 4.174424, -0.04066], [3.039216, 4.170522, 3.009625], [3.0396, 4.190234, 6.018646], [3.049477, 4.175763, 9.041076], [0.091018, 8.184735, 3.045562], [0.086272, 8.183344, 6.018646], [0.084376, 8.19317, 8.997568], [1.367172, 1.81734, 1.514332], [1.351511, 1.808264, 4.513985], [1.361714, 1.808335, 7.507761], [1.698641, 10.427907, 1.520219], [1.675154, 10.389115, 4.513985], [1.67695, 10.397901, 7.525055], [1.696222, 10.429708, 10.545796], [4.420073, 1.045027, -0.012278], [4.423743, 1.026079, 3.014335], [4.414597, 1.018601, 6.018646], [4.412088, 1.014876, 9.028548], [-1.360794, 11.174949, 3.004662], [-1.369185, 11.166415, 6.018646], [-1.366726, 11.168028, 9.036199], [0.074708, 5.030634, 1.498715], [0.087237, 5.110992, 4.513985], [0.094126, 5.11872, 7.538282], [3.076379, 7.385052, 1.529722], [3.098901, 7.427447, 4.513985], [3.098049, 7.411075, 7.532053], [3.07377, 7.393936, 10.535608], [0.149628, 1.868131, 12.110574], [0.170061, 1.888547, 15.239026], [0.16679, 1.886073, 18.37631], [2.785809, 1.983575, 12.100572], [2.790855, 1.981729, 15.239026], [2.786233, 1.973923, 18.375289], [2.77414, 1.970317, 0.028643], [0.171967, 6.004976, 12.151042], [0.14617, 5.973282, 15.239026], [0.147269, 5.982085, 18.360842], [2.99885, 6.379688, 12.093633], [2.964171, 6.329296, 15.239026], [2.970403, 6.328112, 18.374309], [2.997719, 6.363058, -0.018833], [0.321799, 10.31679, 12.052562], [0.319486, 10.320848, 15.239026], [0.323524, 10.321572, 18.368276], [2.901954, 10.38273, 12.048773], [2.94028, 10.414031, 15.239026], [2.942783, 10.405202, 18.373742], [2.915239, 10.380289, 0.032196], [4.376906, -0.005925, 10.567723], [4.391943, 0.062387, 13.678788], [4.399977, 0.079452, 16.807824], [4.399547, 0.070224, 19.933649], [1.54587, 3.876754, 13.67369], [1.546366, 3.880806, 16.807824], [1.539535, 3.866869, 19.925373], [4.446683, 4.10341, 10.581487], [4.408008, 4.074789, 13.676719], [4.408834, 4.072004, 16.807824], [4.411438, 4.051791, 19.92165], [-1.295028, 8.262045, 13.657054], [-1.298493, 8.230574, 16.807824], [-1.30111, 8.267855, 19.947287], [1.532901, 8.455226, 10.474121], [1.5593, 8.429046, 13.66523], [1.563975, 8.421772, 16.807824], [1.561424, 8.429009, 19.93928], [-1.301515, 12.205338, 13.662179], [-1.289636, 12.223125, 16.807824], [-1.297127, 12.205545, 19.935383], [3.036166, 4.187653, 12.115269], [3.036907, 4.163199, 15.239026], [3.032469, 4.155669, 18.36581], [0.070969, 8.146275, 12.069931], [0.073434, 8.139379, 15.239026], [0.07207, 8.146227, 18.377188], [0.073291, 8.138978, 0.004995], [1.333406, 1.829985, 10.55324], [1.349137, 1.829813, 13.665109], [1.35342, 1.839714, 16.807824], [1.338458, 1.823395, 19.950643], [1.761061, 10.449443, 13.662183], [1.756921, 10.462864, 16.807824], [1.766224, 10.455848, 19.948239], [4.405809, 1.026966, 12.104785], [4.425716, 1.058387, 15.239026], [4.422287, 1.056493, 18.372197], [-1.342564, 11.207739, 12.1044], [-1.315375, 11.244191, 15.239026], [-1.31326, 11.234395, 18.366466], [-1.334451, 11.220303, -0.018086], [0.06835, 5.064549, 10.564779], [0.05463, 4.98062, 13.683104], [0.053391, 4.984941, 16.807824], [0.049484, 4.974565, 19.909473], [3.062675, 7.337356, 13.677506], [3.05695, 7.317637, 16.807824], [3.061388, 7.33764, 19.926251]]}}, "run_times": ["r²SCAN relaxation of a strained layer in the DFT code, 2 runs (20 atoms): 26 to 37 s each on 16 vCPUs (AMD EPYC).", "r²SCAN bands and permittivity of a strained layer in the DFT code, 2 runs (20 atoms): 91 to 142 s each on 16 vCPUs (AMD EPYC).", "r²SCAN, HSE06, dielectric-dependent hybrid and spin–orbit levels of a strained layer in the DFT code, 2 runs (20 atoms): 65 to 79 s each on 16 vCPUs (AMD EPYC).", "r²SCAN relaxation of the superlattice (140 atoms): 107 s on 16 vCPUs (AMD EPYC)."]}